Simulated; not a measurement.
{"formula": "CaCuScTe3", "space_group": "C2/m", "property": "orbital make-up of the electronic states", "method": {"name": "r²SCAN+rVV10, with Löwdin's projections of the states", "program": "our DFT code", "known_error": "In our tests on 61 crystals, our DFT code and VASP agreed within 0.05 eV on a centre and 1 point on a share nine times in ten, but another choice of orbitals often changes a share by 10 to 60% of itself, and typically moves a centre by 0.1 eV, or by 0.3 for an early metal's d and 0.7 for a metal's p."}, "notes": ["Our DFT code projects the states on free atoms' orbitals, made orthogonal by Löwdin's method, and our own script averages over energy, so counts and shares are approximate.", "A shell's centre is the mean energy of the middle 80% of its filled states, over all its element's atoms, and its marks are the means around their 10% and 90% points. Its count includes its share of the bonds, so a formally empty shell has one too.", "Energies are from the valence-band top, and states are counted down to −12 eV, or −17 for Sc 3d, Te 5s and Te 5p. A shell may have gaps between its marks, so its centre is a mean and needn't be a level. Weight in a distant band can pull a mark far out, and the centre too.", "The shares of the highest filled and the lowest empty state are means over any states that are degenerate with them. Those within 0.3 eV can differ, since a flatter band nearby can outweigh that state.", "The rest of the states lies in shells that aren't named, such as most elements' outer s, or in no orbital, as between the atoms. Most metals' empty p shells aren't projected on, so their neighbours' counts and shares take in part of that weight.", "The empty d shell of Ca is projected on for the shares, and not for the counts.", "The d shells of Ca and Sc are wide enough to take in part of the neighbours' states, so their weight in the filled states can be too high.", "These states are calculated without spin–orbit coupling, which would split Te 5p, and could mix or swap the make-up of the band edges.", "The remaining notes are on the crystal's structure and ground state.", "The ground state's two gaps alone don't show whether spin–orbit coupling has inverted the bands.", "r²SCAN+rVV10 puts Cu's and Ag's filled d levels too high, so such a compound's gap is typically 0.6 to 1.1 eV too narrow, and can close.", "With spin–orbit coupling a gap in r²SCAN+rVV10 is usually too narrow, unless the bands are inverted, so it needn't be nearer the real one than the gap without."], "structure": {"cell": {"a": 19.091, "b": 4.157, "c": 8.289, "beta": 102.18}, "sites": [["Ca", "4i", 0.1229, 0, 0.567], ["Cu", "4i", 0.4561, 0, 0.7925], ["Sc", "4i", 0.1606, 0, 0.0828], ["Te", "2a", 0, 0, 0], ["Te", "2d", 0, 0.5, 0.5], ["Te", "4i", 0.3204, 0, 0.6681], ["Te", "4i", 0.3216, 0, 0.1488]], "relaxed_in": "r²SCAN+rVV10", "starting_structure": "a calculated one from the Open Quantum Materials Database"}, "values": {"filled_shells": {"Cu 3d": {"electrons_per_atom": 9.8, "centre_eV": -2.3, "lower_mark_eV": -3.4, "upper_mark_eV": -1.3}, "Sc 3d": {"electrons_per_atom": 1.7, "centre_eV": -2.68, "lower_mark_eV": null, "upper_mark_eV": -1.0}, "Te 5s": {"electrons_per_atom": 1.8, "centre_eV": -11.3, "lower_mark_eV": -11.9, "upper_mark_eV": -9.5}, "Te 5p": {"electrons_per_atom": 4.9, "centre_eV": -2.88, "lower_mark_eV": -4.6, "upper_mark_eV": -1.0}}, "shares_within_0.3_eV_of_the_valence_band_top_percent": {"Te 5p": 61, "Cu 3d": 25, "Sc 3d": 8, "Ca 3d": 3, "the rest": 3}, "shares_within_0.3_eV_of_the_conduction_band_bottom_percent": {"Sc 3d": 68, "Ca 3d": 17, "Te 5p": 6, "Cu 3d": 1, "the rest": 8}, "shares_of_the_highest_filled_state_percent": {"Te 5p": 62, "Cu 3d": 27, "Sc 3d": 9, "Ca 3d": 1, "the rest": 1}, "shares_of_the_lowest_empty_state_percent": {"Sc 3d": 67, "Ca 3d": 21, "Te 5p": 2, "Cu 3d": 1, "the rest": 9}}, "ground_state": {"method": "r²SCAN+rVV10", "program": "our DFT code", "energy_above_hull_meV_per_atom": 83, "magnetic_order": "none"}, "notes_on_the_results": {"notes": ["Part of Sc 3d lies far down, among the s bands, which pull its lower mark down to −7.3 eV, so that isn't given as a value."]}, "run_times": {"this_property": ["Our DFT code, r²SCAN+rVV10 single point with density of states, 2 runs (12 atoms, 196 k-points, 1,372-point k-mesh for the density of states): 1.9 to 2.7 min each on 16 vCPUs (Intel Xeon).", "Of these, the runs added for the analysis of the shells (methods run: r²SCAN+rVV10) used 31 vCPU-minutes.", "Of these, the runs added for the analysis of the band edges (methods run: r²SCAN+rVV10) used 44 vCPU-minutes.", "A calculation may also rest on runs that weren't added for it."]}}